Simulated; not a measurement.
{"formula": "Zr3Te2", "space_group": "I4/mmm", "property": "band gap", "method": {"name": "HSE06, without phonons or spin–orbit coupling, but for the values that name the coupling", "program": "dft", "known_error": "In our tests HSE06 closed several narrow gaps, of up to 0.3 eV, and an optical one of 0.75 eV. A zero can also be false where the real crystal has a lower symmetry."}, "notes": ["The calculation keeps the crystal's symmetry, so it could miss a gap that needs orbitals or charges to order, or atoms to pair."], "structure": {"cell": {"a": 3.754, "c": 18.174}, "sites": [["Zr", "2a", 0, 0, 0], ["Zr", "4e", 0, 0, 0.4018], ["Te", "4e", 0, 0, 0.1668]], "relaxed_in": "r²SCAN+rVV10", "starting_structure": "a calculated one from the Alexandria database"}, "values": {"band_gap_eV": 0.0, "band_gap_with_spin_orbit_eV": 0.0}, "ground_state": {"method": "r²SCAN+rVV10", "program": "dft", "energy_above_hull_meV_per_atom": 43, "band_gap_eV": 0.0, "band_gap_with_spin_orbit_eV": 0.0, "magnetic_order": "none"}, "notes_on_the_results": {"notes": ["When HSE06 is made self-consistent with spin–orbit coupling, there is still no gap."]}, "run_times": {"this_property": ["HSE06 single point with band energies (5 atoms, 147 k-points, bands at 10 k-points): 1.7 min on 16 vCPUs (AMD EPYC).", "r²SCAN+SOC single point with band energies (5 atoms, 243 k-points, with a search for the band edges over many further k-points): 8 s on 16 vCPUs (AMD EPYC).", "HSE06+SOC single point with band energies (5 atoms, 147 k-points, bands at 2 k-points): 3.3 min on 16 vCPUs (AMD EPYC).", "r²SCAN single point, 2 runs (5 atoms): 5 s (72 k-points) and 9 s (675 k-points) on 4 vCPUs (AMD EPYC).", "r²SCAN single point with band energies (5 atoms, 512 k-points, bands at 157 k-points): 13 s on 4 vCPUs (AMD EPYC).", "Together these used 84 vCPU-minutes."]}}